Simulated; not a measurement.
{"step": "CH2OH* → CH2* + OH*", "face": "ZrSi₂(021)", "about": "Part of a network of reactions for the thermal atomic layer deposition of ZrSi2 on itself. The slab was cut from the crystal at rev-vdW-DF2's lattice (a = 3.698, b = 14.789, c = 3.674 Å), and is 8.9 Å thick, with its lowest 56% of atoms held and Si outermost. In rev-vdW-DF2 it had the lowest surface energy, by only 2.8%, of 36 endings of 9 low-index faces that aren't polar, each in its smallest cell, at chemical potentials midway between those of the film's equilibria with its two neighbouring solids. In rev-vdW-DF2's tests of this slab with Cl, CO and an adatom, a finer k-mesh than the energies' moved an energy of adsorption by up to 0.02 eV (1.3%), a wider cell (where the site was the same) by 0.03 eV (2.3%), and more held layers by 0.10 eV (7.1%), where the percentages are of those energies' mean size. By rev-vdW-DF2's static energies this ending would take up more Si even at the film's Si-poor limit, so a lone fragment here binds to a face that would probably be partly covered.", "method": "Plane-wave PAW DFT in our DFT code. rev-vdW-DF2 made the structures and vibrations, from starts that learned potentials proposed, and r²SCAN+rVV10, optB88-vdW and RPBE are single points on those structures. optB88-vdW is close kin to rev-vdW-DF2, so their agreement shows little, and RPBE has no dispersion, so it binds large fragments too weakly. A star marks what is adsorbed. Each fragment is alone in its cell on a clean face, where a film that grows is crowded and rough. Energies are electronic, with no zero-point energy unless they say so. The slab is Zr18Si36, with its lowest 30 atoms held, in a cell of 0.92 nm² by 25 Å, with a dipole correction. Its k-mesh is 2×2 shifted for structures and 3×3 for energies, which are extrapolated from a Gaussian smearing of 0.2 eV. Each energy had a search for lower electronic states. rev-vdW-DF2's also tested for a magnet, and the other methods have spin only where it found one. Wavenumbers are with the slab held still, so by the reduced mass the stretch of a bond to one of its atoms is too low, by up to about half where that atom is much the lighter. Reactants and products are each at their lowest found, and apart, from runs that aren't among those timed here. Atoms count as bonded within 1.22 times the sum of their covalent radii plus 0.1 Å, and hollows of different stacking aren't told apart.", "search": "The learned potential PET-MAD began 18 scans and 40 guesses with the bonds half made, and refined the lowest, which it also tried at 24 other places. Another learned potential climbed from 32 copies of the lowest tops. DFT tried 3 of the lowest paths, and a lower one may exist. Moves between sites and conformers are taken to be faster than the step. One calculator jumped between all these structures, which is the likely cause of any warning on its trajectory's energy.", "known_errors": ["Against 15 barriers of small molecules on Ru, Rh, Ir and NiAl, derived from measurements (three are those of functionals that match molecular beams, one of them RPBE), the mean absolute error was 0.41 eV (46% of the mean size) in rev-vdW-DF2, 0.50 (55%) in r²SCAN+rVV10, 0.35 (39%) in optB88-vdW and 0.16 (18%) in RPBE. On average rev-vdW-DF2 put the 7 from the gas 0.56 eV (77%) too low, the 5 splittings on the surface 0.29 eV (31%) too low and the 3 recombinations 0.28 eV (22%) too high. In rev-vdW-DF2, 29 differences between them of over 0.2 eV (0.87 on average) were 58% off, and 86% had the right sign. So rev-vdW-DF2 missed our pass mark (0.2 eV and 25%, with differences under 50% off and 85% right in sign). RPBE met it. Trends between faces are barely tested. No measured case had a halogen, a precursor or a large ligand, or was on Mo or a silicide.", "A random 162 steps were searched again on PET-MAD alone, about three times as hard and from another seed. In rev-vdW-DF2 its top was over 0.1 eV lower (about 14% of a typical barrier) in 24, and that much higher in 11. Only 10 of the lower ones were converged saddles that lead to the products, and those were at most 0.5 eV lower.", "As a test of the program alone, VASP made r²SCAN+rVV10 single points on the same structures for 1099 steps of smaller fragments without spin. Its barriers differed from our DFT code's by a mean 0.004 eV (0.6% of their mean size), and by at most 0.03."], "outcome": "The top is a saddle that was converged on DFT's forces, with a negative curvature along its mode. DFT relaxations from its two sides gave the structures before and after it. Those could stop at 0.05 eV/Å, so either may be a shelf and no true minimum.", "top_above_the_reactants_eV": {"rev-vdW-DF2": 1.04, "r²SCAN+rVV10": 1.16, "optB88-vdW": 0.99, "RPBE": 1.05, "range": "0.17 eV, 16% of their mean size (0.17 eV without RPBE)"}, "reaction_energy_eV": {"rev-vdW-DF2": -1.25, "r²SCAN+rVV10": -1.37, "optB88-vdW": -1.28, "RPBE": -1.19, "range": "0.18 eV, 14% of their mean size (0.12 eV without RPBE)", "signs": "agree"}, "rates": {"about": "By transition-state theory, at kT/h over the highest in free energy of the top and the two sides, with no tunnelling, diffusion or count of equivalent paths. Where two fragments meet, a constant is per site, and is to be multiplied by both coverages. The adsorbate's atoms vibrate harmonically on a rigid slab, with imaginary modes and those under 50 cm⁻¹ raised to that, which understates the entropy of what is loosely bound.", "°C": [200, 300, 400], "forward": {"rev-vdW-DF2_zero_point_change_to_the_top_eV": -0.12, "rev-vdW-DF2_prefactor_over_the_top_at_300_°C_per_s": "1.5e+13", "log10_rate_constant_per_s": {"rev-vdW-DF2": [3.3, 5.1, 6.4], "r²SCAN+rVV10": [2.0, 4.0, 5.5], "optB88-vdW": [3.8, 5.5, 6.7], "RPBE": [3.1, 5.0, 6.3], "range": [1.8, 1.5, 1.2], "range_without_RPBE": [1.8, 1.5, 1.2]}}, "backward": {"rev-vdW-DF2_zero_point_change_to_the_top_eV": -0.02, "rev-vdW-DF2_prefactor_over_the_top_at_300_°C_per_s": "1.8e+13", "log10_rate_constant_per_s": {"rev-vdW-DF2": [-11.0, -6.7, -3.7], "r²SCAN+rVV10": [-13.6, -8.8, -5.5], "optB88-vdW": [-10.9, -6.6, -3.6], "RPBE": [-10.5, -6.3, -3.4], "range": [3.1, 2.5, 2.1], "range_without_RPBE": [2.7, 2.2, 1.9]}}}, "in_rev-vdW-DF2": {"apart": {"CH2OH*": "C to 1 Si; O to 1 Zr", "CH2*": "C to 1 Si and 1 Zr", "OH*": "O to 1 Si and 1 Zr"}, "along_the_path": {"before": {"eV_against_the_top_on_the_structures_mesh": -0.99, "parting_C1–O4_Å": 1.47, "bonded": "C to 1 Si; O to 1 Zr"}, "top": {"eV_against_the_top_on_the_structures_mesh": 0.0, "parting_C1–O4_Å": 2.13, "bonded": "C to 1 Si and 1 Zr; O to 1 Zr"}, "after": {"eV_against_the_top_on_the_structures_mesh": -1.78, "parting_C1–O4_Å": 2.89, "bonded": "C to 1 Si and 1 Zr; O to 1 Si and 2 Zr"}}, "at_the_top": {"bonds_to_the_slab_Å": {"C1–Si(s)": [1.82], "C1–Zr(s)": [2.88], "O4–Zr(s)": [2.09]}, "own_bonds_Å": {"C1–H2": 1.09, "C1–H3": 1.09, "O4–H5": 0.97}, "bader_charge_e": -1.15, "bader_charges_e": {"C1": -0.77, "H2": 0.08, "H3": 0.07, "O4": -1.07, "H5": 0.55}, "work_function_eV": {"clean": 4.95, "with_it": 4.6}, "d_band_centre_of_the_bonded_atoms_when_clean_eV": 1.3, "largest_move_of_a_slab_atom_Å": 0.32, "wavenumbers_cm-1": "291i 96 119 162 407 487 541 590 642 730 890 1320 3010 3101 3644", "structure_Å": "C1 0.00 0.00 1.03; H2 -0.83 -0.66 1.29; H3 0.59 0.34 1.89; O4 -1.18 1.75 1.29; H5 -0.51 2.39 1.61; Zr(s) -1.59 1.60 -0.75; Si(s) 0.72 -0.03 -0.64"}}, "run_times": ["a search for a fragment's poses with the learned potential PET-MAD (59 atoms): 109 s on 16 vCPUs (AMD EPYC).", "a search for a step's saddles with the learned potential PET-MAD (59 atoms): 737 s on 16 vCPUs (AMD EPYC).", "rev-vdW-DF2 search for a saddle and its ends in our DFT code, with the learned potential PET-MAD choosing the steps, 2 runs (59 atoms): 352 to 408 s each on 16 vCPUs (AMD EPYC).", "rev-vdW-DF2 relaxation of a slab in our DFT code (54 atoms): 18 s on 16 vCPUs (AMD EPYC).", "rev-vdW-DF2 single point on a slab in our DFT code, with a search for lower electronic states, 3 runs (54 to 59 atoms): 11 to 123 s each on 16 vCPUs (AMD EPYC).", "r²SCAN+rVV10 single point on a slab in our DFT code, with a search for lower electronic states, 2 runs (54 to 59 atoms): 100 to 105 s each on 16 vCPUs (Intel Xeon).", "optB88-vdW single point on a slab in our DFT code, with a search for lower electronic states, 2 runs (54 to 59 atoms): 38 to 50 s each on 16 vCPUs (Intel Xeon).", "RPBE single point on a slab in our DFT code, with a search for lower electronic states, 2 runs (54 to 59 atoms): 14 to 16 s each on 16 vCPUs (AMD EPYC).", "searches for saddles and their ends with a learned potential, and not DFT (59 atoms): 21 s on one shared H100.", "rev-vdW-DF2 force constants of an adsorbate by finite differences in our DFT code (59 atoms): 769 s on 16 vCPUs (Intel Xeon)."]}